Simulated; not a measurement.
{"material": "amorphous La₂O₃", "defect": "Co in place of La", "method": "These results are calculated by density functional theory, in the hybrid HSE06 unless a key names another functional. The film is modelled by 6 periodic cells, with no surface, which were chosen from 9 for a low energy and a wide gap. First the learned potential PET-MAD-S 1.6 quenched them from the melt at about 400 K/ps, with springs to keep hot anions from pairing. r²SCAN then aged each by keeping whichever of over 100 local disturbances lowered it, and r²SCAN+rVV10 relaxed it to zero stress. Plain r²SCAN then relaxed its atoms once more. Each site is a random La atom of a cell. The film only relaxes about the defect, and isn't melted or annealed with it, so an impurity that was there during growth may be bonded otherwise. Our plane-wave PAW DFT code relaxed each charge at fixed volume and spin, first in r²SCAN (500 eV) from distorted starts and from the neighbouring charges' structures, and then in HSE06 (450 eV) from the best of those, at Γ. Spin–orbit coupling and zero-point motion are left out. Charged cells have Kumagai and Oba's correction, and vertical levels that of Gake et al., both in our own code, with the film's dielectric constants from perturbation theory in r²SCAN, at Γ in one to three of its cells.", "known_error": "In our tests, mostly on vacancies, H and main-group guests in oxides and nitrides, a site's thermodynamic level in HSE06 moved by 0.05 eV in VASP at the same structures (root mean square), by 0.2 in a cell four times as large, and by 0.2 with 60% more starts, which moved a mean of six sites by 0.1. Most hardly moved, and a few by 1 eV or more. Those starts moved HSE06's vertical levels by 0.4 eV, and formation energies in both HSE06 and r²SCAN by 0.2, apart from two sites in Si₃N₄. Where we compared them, HSE06's gaps of such cells lay from about 1.5 eV under measured ones (SiO₂ and AlN) to about 1 over (Nb₂O₅), so whether a level near an edge is in a real film's gap isn't settled.", "check_against_measurements": "In HSE06, eleven vertical levels in amorphous oxides were 0.9 eV from measured absorption, photoemission and detrapping energies (root mean square), which misses our bar of 0.6, though an absorption also has the attraction that these leave out. The error in a change was 1.2 eV, against 2.1 for predicting none. HSE06's thermodynamic levels in two silicate glasses failed against redox potentials in melts: under 80% of pairs were in order, and changes were worse than predicting none. A melt compensates each charge and these cells don't, and the errors follow the defect's charge, by about 1 eV for each unit.", "definitions": "A level is the Fermi level at which two relaxed charges are equal in energy, whatever barrier lies between them. A vertical level keeps the atoms of its first charge, and has no attraction between electron and hole. Each method's edges are its own highest filled and lowest empty levels of the same cell with nothing added. They can be tail states, and they and the film's own traps can lie on the miscoordinated atoms that a fast quench leaves. U is the level at which a charge gains an electron less that at which it loses one. It is given only at sites where every carrier is on or beside the defect, and the spin on the Co changes in both steps with no bond between anions made or broken, so its mean needn't be the difference of the mean levels. A carrier counts as spread if under about half of it lies in a sphere of 15 atoms' volume. So small a cell can't hold a shallow, hydrogen-like state. A state with no unpaired electron is spin-restricted. Each method has its own state of each charge, which is the lowest that it found, except that one with a spread carrier has to be 0.7 eV lower to count, and one with a carrier trapped elsewhere 0.5 eV. Charges that weren't tried can be lower, as the film itself can trap further carriers. A bond is any contact within 0.45 Å of the covalent radii's sum that no third atom bridges at over 80°. Formation energies have the Fermi level at the method's own valence edge, and exchange atoms with fcc Co and double hcp La. They leave out what the glass itself gained, where undoing the defect shows a gain. If the Co held all the change, its formal valence would be the charge plus 3.", "charges_tried": ["+1", "0", "−1", "−2"], "sites": 6, "levels": [{"charges": "+1/0", "above_valence_edge_in_hse06_ev": {"mean": 0.71, "standard_deviation": 0.13, "sites": 6}, "below_conduction_edge_in_hse06_ev": {"mean": 4.04, "standard_deviation": 0.13, "sites": 6}, "above_valence_edge_by_site_in_hse06_ev": [0.78, 0.85, 0.83, 0.7, 0.5, 0.63], "above_valence_edge_in_r2scan_ev": {"mean": 0.49, "standard_deviation": 0.18, "sites": 6}}, {"charges": "0/−1", "above_valence_edge_in_hse06_ev": {"mean": 1.84, "standard_deviation": 0.29, "sites": 6}, "below_conduction_edge_in_hse06_ev": {"mean": 2.92, "standard_deviation": 0.28, "sites": 6}, "above_valence_edge_by_site_in_hse06_ev": [1.96, 2.06, 2.11, 1.75, 1.32, 1.85], "above_valence_edge_in_r2scan_ev": {"mean": 1.49, "standard_deviation": 0.31, "sites": 6}}, {"charges": "−1/−2", "above_valence_edge_in_hse06_ev": {"mean": 3.66, "standard_deviation": 0.39, "sites": 6}, "below_conduction_edge_in_hse06_ev": {"mean": 1.1, "standard_deviation": 0.36, "sites": 6}, "above_valence_edge_by_site_in_hse06_ev": [4.0, 3.75, 4.17, 3.52, 3.2, 3.3], "above_valence_edge_in_r2scan_ev": {"mean": 2.7, "standard_deviation": 0.3, "sites": 6}}], "vertical_levels": [{"from_charge": "+1", "to_charge": "0", "above_valence_edge_in_hse06_ev": {"mean": 1.91, "standard_deviation": 0.19, "sites": 6}, "below_conduction_edge_in_hse06_ev": {"mean": 2.85, "standard_deviation": 0.21, "sites": 6}, "above_valence_edge_by_site_in_hse06_ev": [2.14, 1.92, 2.04, 1.58, 1.94, 1.81]}, {"from_charge": "0", "to_charge": "+1", "above_valence_edge_in_hse06_ev": {"mean": -0.24, "sites": 1}, "below_conduction_edge_in_hse06_ev": {"mean": 4.9, "sites": 1}, "above_valence_edge_by_site_in_hse06_ev": [null, null, -0.24, null, null, null], "notes_on_hse06": ["At 5 of the 6 sites there is no value, as a carrier lay away from the defect, the orbital nearest the gap wasn't the defect's, the changed state wasn't found on it, or a calculation failed. The mean leaves such sites out.", "At 1 of the 6 sites it lies within the valence band."]}, {"from_charge": "0", "to_charge": "−1", "above_valence_edge_in_hse06_ev": {"mean": 3.12, "standard_deviation": 0.37, "sites": 6}, "below_conduction_edge_in_hse06_ev": {"mean": 1.63, "standard_deviation": 0.33, "sites": 6}, "above_valence_edge_by_site_in_hse06_ev": [3.48, 3.31, 3.23, 3.18, 2.41, 3.14]}, {"from_charge": "−1", "to_charge": "0", "above_valence_edge_in_hse06_ev": {"mean": 0.59, "standard_deviation": 0.25, "sites": 6}, "below_conduction_edge_in_hse06_ev": {"mean": 4.17, "standard_deviation": 0.29, "sites": 6}, "above_valence_edge_by_site_in_hse06_ev": [0.54, 0.77, 0.94, 0.45, 0.22, 0.64]}, {"from_charge": "−1", "to_charge": "−2", "above_valence_edge_in_hse06_ev": {"mean": 4.58, "standard_deviation": 0.39, "sites": 4}, "below_conduction_edge_in_hse06_ev": {"mean": 0.18, "standard_deviation": 0.3, "sites": 4}, "above_valence_edge_by_site_in_hse06_ev": [5.1, null, null, 4.55, 4.16, 4.51], "notes_on_hse06": ["At 1 of the 6 sites it lies within the conduction band.", "At 2 of the 6 sites there is no value, as a carrier lay away from the defect, the orbital nearest the gap wasn't the defect's, the changed state wasn't found on it, or a calculation failed. The mean leaves such sites out."]}, {"from_charge": "−2", "to_charge": "−1", "above_valence_edge_in_hse06_ev": {"mean": 2.23, "standard_deviation": 0.56, "sites": 6}, "below_conduction_edge_in_hse06_ev": {"mean": 2.53, "standard_deviation": 0.55, "sites": 6}, "above_valence_edge_by_site_in_hse06_ev": [2.69, 1.64, 2.99, 2.34, 2.1, 1.6]}], "u_by_charge_in_hse06_ev": {"0": {"mean": 1.13, "standard_deviation": 0.17, "sites": 6}, "−1": {"mean": 1.82, "standard_deviation": 0.23, "sites": 6}}, "states_in_hse06": [{"charge": "+1", "sites_by_where_its_carriers_lie": {"on or beside the defect": 6}, "sites_where_it_is_the_lowest_of_the_charges_tried_somewhere_in_the_gap": 6, "sites_by_unpaired_electrons": {"5": 4, "3": 2}, "sites_by_element_with_most_spin": {"Co": 6}, "spin_on_the_added_Co_where_the_state_has_unpaired_electrons": {"mean": 2.94, "standard_deviation": 0.46, "sites": 6}, "bonds_of_the_added_Co": {"O": {"mean_number": 4.2, "mean_length_angstrom": 1.8}}, "formation_energy_in_r2scan_ev": {"mean": 5.42, "standard_deviation": 0.38, "sites": 6}}, {"charge": "0", "sites_by_where_its_carriers_lie": {"on or beside the defect": 6}, "sites_where_it_is_the_lowest_of_the_charges_tried_somewhere_in_the_gap": 6, "sites_by_unpaired_electrons": {"4": 4, "2": 2}, "sites_by_element_with_most_spin": {"Co": 6}, "spin_on_the_added_Co_where_the_state_has_unpaired_electrons": {"mean": 2.65, "standard_deviation": 0.61, "sites": 6}, "bonds_of_the_added_Co": {"O": {"mean_number": 3.8, "mean_length_angstrom": 1.84}}, "formation_energy_in_r2scan_ev": {"mean": 5.91, "standard_deviation": 0.26, "sites": 6}}, {"charge": "−1", "sites_by_where_its_carriers_lie": {"on or beside the defect": 6}, "sites_where_it_is_the_lowest_of_the_charges_tried_somewhere_in_the_gap": 6, "sites_by_unpaired_electrons": {"3": 6}, "sites_by_element_with_most_spin": {"Co": 6}, "spin_on_the_added_Co_where_the_state_has_unpaired_electrons": {"mean": 2.65, "standard_deviation": 0.06, "sites": 6}, "bonds_of_the_added_Co": {"O": {"mean_number": 3.5, "mean_length_angstrom": 1.94}}, "formation_energy_in_r2scan_ev": {"mean": 7.41, "standard_deviation": 0.27, "sites": 6}}, {"charge": "−2", "sites_by_where_its_carriers_lie": {"on or beside the defect": 6}, "sites_where_it_is_the_lowest_of_the_charges_tried_somewhere_in_the_gap": 6, "sites_by_unpaired_electrons": {"2": 6}, "sites_by_element_with_most_spin": {"Co": 6}, "spin_on_the_added_Co_where_the_state_has_unpaired_electrons": {"mean": 1.99, "standard_deviation": 0.03, "sites": 6}, "bonds_of_the_added_Co": {"O": {"mean_number": 2.8, "mean_length_angstrom": 1.97}, "La": {"mean_number": 0.2, "mean_length_angstrom": 3.39}}, "formation_energy_in_r2scan_ev": {"mean": 10.11, "standard_deviation": 0.51, "sites": 6}}], "film": {"cells": 6, "atoms_in_a_cell": {"La": 42, "O": 63}, "atoms_of_all_its_cells_by_number_of_bonds_in_r2scan": {"La": {"5": 21, "6": 139, "7": 86, "8": 6}, "O": {"3": 15, "4": 277, "5": 82, "6": 4}}, "density_in_r2scan_rvv10_g_per_cm3": 6.2, "static_dielectric_constant_in_r2scan": 27.33, "electronic_dielectric_constant_in_r2scan": 4.31, "gap_in_hse06_ev": 4.76, "gap_in_r2scan_ev": 3.74, "cells_found_to_trap_one_hole_stably_with_nothing_added_in_hse06": "6 of 6", "level_of_that_hole_above_valence_edge_in_hse06_ev": {"mean": 0.87, "standard_deviation": 0.08, "sites": 6}, "cells_found_to_trap_one_electron_stably_with_nothing_added_in_hse06": "6 of 6", "level_of_that_electron_above_valence_edge_in_hse06_ev": {"mean": 4.09, "standard_deviation": 0.18, "sites": 6}}, "run_times": ["a batch of r²SCAN relaxations in our DFT code, 195 runs (105 atoms): 15 to 1,031 s each on 16 vCPUs (AMD EPYC, Intel Xeon).", "a batch of HSE06 relaxations in our DFT code, 57 runs (105 atoms): 57 to 1,747 s each on 16 vCPUs (AMD EPYC, Intel Xeon).", "a batch of HSE06 single points in our DFT code, 6 runs (105 atoms): 689 to 1,183 s each on 16 vCPUs (AMD EPYC)."]}